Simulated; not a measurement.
{"formula": "BaLa3Ru", "space_group": "Amm2", "property": "relaxed structure and formation energy", "method": {"name": "r²SCAN", "program": "dft", "known_error": "On alloys and other crystals with few anions or none in our tests, it missed measured formation enthalpies by 0.05 eV per atom and volumes by 1.5% on average. Its competing phases and elements may have used any of our builds. Put on one zero, their energies agreed within 0.13 meV per atom in nine of ten, but about one magnetic run in fifty ended in another state."}, "notes": ["The hull is built from a list of measured and predicted phases of these elements, in the same method. Most of those were relaxed by a learned potential and then loosely by DFT, which in a few left the potential's cell as it was.", "In our tests the cohesive energies of 22 transition metals missed by 0.4 eV per atom on average, and a compound carries its elements' errors in proportion.", "The states at the Fermi level are averaged over about 0.1 eV.", "A label such as Ba1 counts that element's sites, in the structure's order.", "The formation energy is relative to bcc Ba, double hcp La and hcp Ru.", "Our list of phases has no other structure of this formula, so none was compared.", "r²SCAN can give a metal moments that are too large, or that the real one lacks, and can choose the wrong order."], "caution": "Some of these results are doubtful; see the notes after them.", "values": {"formation_energy_eV_per_atom": -0.151, "energy_above_hull_meV_per_atom": 66, "cohesive_energy_eV_per_atom": 4.18, "band_gap_eV": 0.0, "states_at_fermi_level_per_eV_per_atom": 0.78, "unenhanced_sommerfeld_coefficient_mJ_per_K2_per_mol_of_atoms": 1.84, "density_g_per_cm3": 5.56, "volume_Å3_per_atom": 39.11, "magnetic_order": "ferromagnetic", "kind_of_order_is_decided_in_this_method": false, "net_moment_μB_per_formula_unit": 0.49, "dimensions_of_bonding": 3, "is_polar": true, "nearest_neighbours_Å": {"La–Ru": 2.52, "Ba–Ru": 3.3, "Ba–La": 3.93}, "neighbours": {"Ba1": "1 Ru at 3.30 Å, 10 La (4 at 3.93, 4 at 4.19 and 2 at 4.24 Å) and 2 Ba at 4.25 Å", "Ba2": "10 La (6 at 4.19 and 4 at 4.25 Å) and 2 Ba at 4.25 Å [cuboctahedron]", "La1": "1 Ru at 2.93 Å, 10 La (4 at 3.97, 4 at 4.04 and 2 at 4.25 Å) and 2 Ba at 4.24 Å", "La2": "2 Ru at 2.52 and 2.84 Å (180° apart), 8 La (4 at 3.96 and 4 at 3.99 Å) and 2 Ba at 4.19 Å", "La3": "2 Ru at 2.79 Å (99° apart), 5 La (1 at 3.62, 2 at 3.99 and 2 at 4.04 Å) and 4 Ba (2 at 3.93 and 2 at 4.19 Å)", "La4": "2 Ru at 2.86 Å (96° apart), 7 La at 3.81 to 4.25 Å and 4 Ba (2 at 4.19 and 2 at 4.25 Å)", "Ru1": "6 La (4 at 2.79, 1 at 2.84 and 1 at 2.93 Å) [octahedron, angles 81 to 99°]", "Ru2": "5 La (1 at 2.52 and 4 at 2.86 Å) and 1 Ba at 3.30 Å"}, "lowest_mixture_of_other_formulas": [{"formula": "La4Ru", "space_group": "I4_1/amd", "share_of_atoms": 0.5, "formation_energy_eV_per_atom": -0.244, "structure_is_from": "Alexandria"}, {"formula": "La2Ru", "space_group": "Pnma", "share_of_atoms": 0.3, "formation_energy_eV_per_atom": -0.319, "structure_is_from": "OQMD"}, {"formula": "Ba", "share_of_atoms": 0.2}], "energy_above_that_mixture_meV_per_atom": 66}, "structure": {"cell": {"a": 4.253, "b": 8.381, "c": 21.943}, "sites": [["Ba", "2a", 0, 0, 0], ["Ba", "2a", 0, 0, 0.2287], ["La", "2a", 0, 0, 0.4719], ["La", "2a", 0, 0, 0.7348], ["La", "4e", 0.5, 0.2159, 0.6048], ["La", "4e", 0.5, 0.2273, 0.8599], ["Ru", "2a", 0, 0, 0.6056], ["Ru", "2a", 0, 0, 0.8494]], "relaxed_in": "r²SCAN", "before_relaxation": {"source": "a calculated one from the Alexandria database", "space_group": "Amm2", "cell": {"a": 4.235, "b": 8.413, "c": 21.945}, "sites": [["Ba", "2a", 0, 0, 0], ["Ba", "2a", 0, 0, 0.2313], ["La", "2a", 0, 0, 0.4736], ["La", "2a", 0, 0, 0.734], ["La", "4e", 0.5, 0.2185, 0.6044], ["La", "4e", 0.5, 0.2259, 0.8614], ["Ru", "2a", 0, 0, 0.6039], ["Ru", "2a", 0, 0, 0.8529]]}}, "notes_on_the_results": {"notes": ["DFT reaches this structure both by itself and after a learned potential has taken the relaxation's first steps. No distortion of lower symmetry was looked for, except any that an order of spins or orbitals brings, so the crystal may be unstable against one.", "The magnetic order is undecided, since a rougher run with opposed spins, which are slight within the atomic spheres, ended near or below parallel spins and wasn't followed up."]}, "run_times": {"relaxation_and_ground_state": ["The learned potential PET-MAD, first guess at the structure, which DFT may not use (10 atoms): 14 s on 4 vCPUs (AMD EPYC).", "r²SCAN single point, 5 runs (10 atoms): from 31 s (96 k-points, light settings) to 2.5 min (32 k-points, spin-polarised) on 4 vCPUs (Intel Xeon), summing to 8.4 min.", "r²SCAN single point, 5 runs (spin-polarised, light settings): from 21 s (10 atoms, 144 k-points) to 5.3 min (20 atoms, 48 k-points) on 16 vCPUs, summing to 17 min.", "r²SCAN relaxation, 5 runs (10 atoms): from 36 s (40 k-points, spin-polarised, 6 steps) to 3.7 min (240 k-points, spin-polarised, 2 steps) on 16 vCPUs, summing to 8.5 min.", "r²SCAN single point with band energies (10 atoms, 240 k-points, bands at 117 k-points, spin-polarised): 86 s on 16 vCPUs (AMD EPYC).", "Together these used 7.7 vCPU-hours."]}}